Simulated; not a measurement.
{"formula": "C14H9F3N3", "space_group": "P-1", "property": "relaxed structure and formation energy", "method": {"name": "r²SCAN+rVV10", "program": "dft", "known_error": "On molecular and organic crystals with hydrogen in our tests, none with a Hubbard U, it put 14 formation energies 0.1 eV per atom below their measured enthalpies, and made volumes 5% too small, on average. Its competing phases and elements may have used any of our builds. Put on one zero, their energies agreed within 0.13 meV per atom in nine of ten, but about one magnetic run in fifty ended in another state."}, "notes": ["The hull is built from a list of measured and predicted phases of these elements, in the same method. Most of those were relaxed by a learned potential and then loosely by DFT, which in a few left the potential's cell as it was.", "The formation energy leaves out zero-point energy, which matters with so much hydrogen.", "The cohesive energy is relative to free atoms, and not to free molecules.", "An organic compound can lie far above the hull and still keep, since its bonds change only over high barriers.", "The groups are judged by their atoms' distances, and leave out bonds to metals.", "A label such as C1 counts that element's sites, in the structure's order.", "The formation energy is relative to graphite, H₂ molecules, N₂ molecules and F₂ molecules.", "Our list of phases has no other structure of this formula, so none was compared.", "Its gap is called direct or indirect in the zone of the magnetic cell, which is twice as large as the crystal's primitive cell and folds its bands.", "r²SCAN+rVV10 can choose the wrong magnetic order, or give one to a crystal that really has none."], "caution": "Some of these results are doubtful; see the notes after them.", "structure": {"cell": {"a": 8.222, "b": 8.344, "c": 9.46, "alpha": 81.01, "beta": 66.12, "gamma": 86.6}, "sites": [["C", "2i", -0.0033, 0.2483, 0.4443], ["C", "2i", 0.0349, 0.5158, 0.7257], ["C", "2i", 0.0929, 0.6099, 0.5791], ["C", "2i", 0.1131, 0.4376, 0.1511], ["C", "2i", 0.1385, 0.8337, 0.9521], ["C", "2i", 0.1459, 0.2007, 0.3225], ["C", "2i", 0.1727, 0.8568, 0.079], ["C", "2i", 0.2033, 0.2972, 0.1767], ["C", "2i", 0.2736, 0.7804, 0.8222], ["C", "2i", 0.3418, 0.8268, 0.0789], ["C", "2i", 0.4371, 0.2014, 0.6522], ["C", "2i", 0.4432, 0.7505, 0.8178], ["C", "2i", 0.4684, 0.2, 0.8], ["C", "2i", 0.479, 0.7753, 0.945], ["H", "2i", 0.0058, 0.8535, 0.9554], ["H", "2i", 0.0523, 0.826, 0.4421], ["H", "2i", 0.1046, 0.4061, 0.7454], ["H", "2i", 0.0694, 0.8956, 0.1822], ["H", "2i", 0.1595, 0.5086, 0.0359], ["H", "2i", 0.2083, 0.5735, 0.483], ["H", "2i", 0.2162, 0.0897, 0.3381], ["H", "2i", 0.2463, 0.7616, 0.7234], ["H", "2i", 0.4537, 0.2916, 0.2833], ["N", "2i", 0.3295, 0.2477, 0.9168], ["N", "2i", 0.355, 0.251, 0.0494], ["N", "2i", 0.371, 0.843, 0.2089], ["F", "2i", 0.2755, 0.1448, 0.6807], ["F", "2i", 0.4478, 0.3544, 0.5762], ["F", "2i", 0.4413, 0.8864, 0.4461]], "relaxed_in": "r²SCAN+rVV10", "before_relaxation": {"source": "a measured one from the Crystallography Open Database", "space_group": "P-1", "cell": {"a": 8.269, "b": 8.628, "c": 9.511, "alpha": 79.74, "beta": 67.28, "gamma": 86.45}, "sites": [["C", "2i", 0.0071, 0.2371, 0.4354], ["C", "2i", 0.0198, 0.5261, 0.7299], ["C", "2i", 0.0774, 0.6228, 0.5866], ["C", "2i", 0.1245, 0.4315, 0.1484], ["C", "2i", 0.1382, 0.8337, 0.9573], ["C", "2i", 0.1516, 0.1923, 0.3148], ["C", "2i", 0.1754, 0.8528, 0.0823], ["C", "2i", 0.2088, 0.2916, 0.1725], ["C", "2i", 0.2697, 0.7859, 0.8282], ["C", "2i", 0.3441, 0.8241, 0.082], ["C", "2i", 0.4259, 0.2075, 0.6541], ["C", "2i", 0.4376, 0.7575, 0.8235], ["C", "2i", 0.4627, 0.203, 0.7995], ["C", "2i", 0.4768, 0.7779, 0.9496], ["H", "2i", 0.0257, 0.8526, 0.9587], ["H", "2i", 0.033, 0.8277, 0.4685], ["H", "2i", 0.0779, 0.4326, 0.7445], ["H", "2i", 0.0877, 0.8851, 0.1677], ["H", "2i", 0.1639, 0.4961, 0.0522], ["H", "2i", 0.1733, 0.5934, 0.505], ["H", "2i", 0.2086, 0.098, 0.3291], ["H", "2i", 0.2436, 0.7731, 0.7442], ["H", "2i", 0.4761, 0.2749, 0.2628], ["N", "2i", 0.3266, 0.2461, 0.9152], ["N", "2i", 0.3573, 0.2479, 0.0459], ["N", "2i", 0.3766, 0.8369, 0.2113], ["F", "2i", 0.2643, 0.1579, 0.6844], ["F", "2i", 0.4412, 0.3542, 0.5758], ["F", "2i", 0.462, 0.8806, 0.4405]]}}, "values": {"formation_energy_eV_per_atom": -0.173, "energy_above_hull_meV_per_atom": 354, "cohesive_energy_eV_per_atom": 5.21, "band_gap_eV": 0.87, "gap_is_direct": true, "least_direct_gap_eV": 0.87, "density_g_per_cm3": 1.57, "volume_Å3_per_atom": 10.11, "magnetic_order": "antiferromagnetic", "kind_of_order_is_decided_in_this_method": false, "net_moment_μB_per_formula_unit": 0.0, "covalent_groups_of_non_metals_per_formula_unit": {"C14H9F3N3": 1}, "dimensions_of_bonding": 0, "is_polar": false, "nearest_neighbours_Å": {"C–H": 1.08, "C–N": 1.32, "C–F": 1.33, "N–N": 1.36}, "neighbours": {"C1, C2, C3, C4, C5, C6, C7, C9 and C12": "1 H at 1.08 to 1.09 Å and 2 C at 1.38 to 1.40 Å (C–C–C 119 to 121°)", "C8, C10 and C14": "2 C at 1.39 to 1.42 Å and 1 N at 1.37 to 1.42 Å", "C11": "3 F (1 at 1.33, 1 at 1.34 and 1 at 1.35 Å) and 1 C at 1.52 Å", "C13": "2 N at 1.32 Å (130° apart) and 1 C at 1.52 Å", "H1, H2, H3, H4, H5, H6, H7, H8 and H9": "1 C at 1.08 to 1.09 Å", "N1": "1 C at 1.32 Å and 1 N at 1.36 Å (C–N–N 115°)", "N2": "1 N at 1.36 Å and 2 C at 1.39 and 1.42 Å", "N3": "2 C at 1.32 and 1.37 Å (114° apart)", "F1, F2 and F3": "1 C at 1.33 to 1.35 Å"}, "lowest_mixture_of_other_formulas": [{"formula": "C", "share_of_atoms": 0.483}, {"formula": "NH4HF2", "space_group": "Pmna", "share_of_atoms": 0.276, "formation_energy_eV_per_atom": -1.183, "structure_is_from": "the Materials Project"}, {"formula": "NH4F", "space_group": "P-43m", "share_of_atoms": 0.207, "formation_energy_eV_per_atom": -0.962, "structure_is_from": "our own calculations"}, {"formula": "N2", "space_group": "P4_2/mnm", "share_of_atoms": 0.035, "formation_energy_eV_per_atom": -0.047, "structure_is_from": "the Materials Project"}], "energy_above_that_mixture_meV_per_atom": 354}, "measured": ["Measured at 100 K: a = 8.269 Å, b = 8.628 Å, c = 9.511 Å, α = 79.74°, β = 67.28° and γ = 86.45° (Constantinides et al., Journal of the American Chemical Society, 2014; COD 4122379). The relaxed volume is 4.8% smaller. In the measured cell, the relaxed fractional coordinates put every atom but H within 0.17 Å of its measured place, and every H within 0.35 Å. A measured place of H is often rough, above all where it was found with X-rays, which hardly see H and put it too near the atom that it is bonded to."], "notes_on_the_results": {"notes": ["DFT reaches this structure both by itself and after a learned potential has taken the relaxation's first steps. No distortion of lower symmetry was looked for, except any that an order of spins or orbitals brings, so the crystal may be unstable against one.", "The strongest bonds, judged by their lengths, form separate C₁₄H₉N₃F₃ groups, and the shortest contact between those is H–H at 2.38 Å. Between atoms other than H it is F–F at 2.62 Å.", "The NH₄F in the mixture lies 11 meV per atom below a measured form, which is in space group P6_3mc (COD 2107259).", "The magnetic order is undecided, since the lowest states are too close to rank with confidence.", "The gap depends on the order: in r²SCAN+rVV10 and on the same k-points, another state, with a net moment of 1.0 μB per formula unit, has a gap that is 0.08 eV narrower.", "Where a spin is spread over several atoms, as here, the gap in r²SCAN+rVV10 was typically about half of HSE06's in our tests."]}, "run_times": {"relaxation_and_ground_state": ["The learned potential PET-MAD, first guess at the structure, which DFT may not use (58 atoms): 39 s on 4 vCPUs (AMD EPYC).", "r²SCAN+rVV10 single point, 24 runs: from 5 s (58 atoms, 3×3×3 k-mesh, light settings) to 45 s (116 atoms, 12 k-points, spin-polarised, light settings) on 16 vCPUs, summing to 6.4 min.", "r²SCAN+rVV10 relaxation, 6 runs (spin-polarised): from 18 s (58 atoms, 36 k-points, 2 steps) to 3.0 min (116 atoms, 48 k-points, 2 steps) on 16 vCPUs, summing to 9.7 min.", "r²SCAN+rVV10 single point with band energies, 2 runs (116 atoms, 48 k-points, spin-polarised): 4.0 min (bands at 39 k-points) and 5.5 min (bands at 92 k-points) on 16 vCPUs (Intel Xeon).", "Together these used 6.9 vCPU-hours."]}}